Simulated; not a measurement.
{"formula": "ScCu", "space_group": "Pm-3m", "property": "relaxed structure and ground state", "method": {"name": "PBE+D3", "program": "dft", "in_general": "The crystal is relaxed with density functional theory in a plane-wave PAW code, using PBE+D3, with spin. That is PBE, a GGA functional, with the D3(BJ) correction for dispersion forces. DFT starts from a learned potential's guess (PET-MAD or PET-OMat) where that lies near the starting structure, and from the starting structure too where the guess goes far. A few collinear magnetic orders are tried wherever a moment survives, and the relaxation keeps the starting symmetry unless such an order lowers it. All this is at 0 K, for perfectly ordered crystals, without zero-point energy, spin–orbit coupling or a Hubbard U."}, "structure": {"cell": {"a": 3.203}, "sites": [["Sc", "1a", 0, 0, 0], ["Cu", "1b", 0.5, 0.5, 0.5]], "relaxed_in": "PBE+D3", "starting_structure": "a measured one from the Crystallography Open Database", "before_relaxation": {"space_group": "Pm-3m", "cell": {"a": 3.256}, "sites": [["Sc", "1a", 0, 0, 0], ["Cu", "1b", 0.5, 0.5, 0.5]]}}, "values": {"volume_Å3_per_atom": 16.44, "density_g_per_cm3": 5.48, "formation_energy_eV_per_atom": -0.273, "band_gap_eV": 0.0, "magnetic_order": "none"}, "measured": ["Measured at an unlisted temperature: a = 3.256 Å (Transactions of the Metallurgical Society of AIME 224, 1082, 1962; COD 1523972). The relaxed volume is 4.8% smaller."], "notes_on_the_results": {"notes": ["Relaxed ScCu: space group Pm-3m, 2 atoms in the primitive cell, 16.44 Å³ per atom, 5.48 g/cm³", "Neighbours: Sc has 8 Cu at 2.77 Å and 6 Sc at 3.20 Å. Cu has 8 Sc at 2.77 Å and 6 Cu at 3.20 Å.", "Formation energy: −0.273 eV per atom, from hcp Sc (space group P6_3/mmc) and fcc Cu (space group Fm-3m).", "Magnetism: no moments. No lower state came from starting with parallel or opposed spins.", "Band gap (PBE+D3): none, so it is a metal. The density of states at the Fermi level, averaged over about 0.1 eV, is 0.63 per eV per atom."]}, "run_times": {"this_calculation": ["PBE+D3 single point, 9 runs: from 4 s (2 atoms, 256 k-points, spin-polarised) to 8 s (4 atoms, 1,024 k-points, spin-polarised, light settings) on 4 vCPUs (Intel Xeon), summing to 49 s.", "PBE+D3 relaxation, 2 runs (2 atoms): 7 s (2,916 k-points, 5 steps) and 9 s (6,912 k-points, 4 steps) on 4 vCPUs (Intel Xeon).", "PBE+D3 single point with band energies (2 atoms, 1,372 k-points, bands at 231 k-points): 6 s on 4 vCPUs (Intel Xeon).", "s-dftd3, D3 dispersion energies at several volumes (2 atoms): 1 s on 4 vCPUs (Intel Xeon).", "Together these used 4.8 vCPU-minutes."]}}